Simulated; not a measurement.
{"material": "amorphous Si₆₄B₂₄Ca₁₂ oxynitride with 33% N", "family": "silicate glasses and oxynitrides", "design": {"base": "Si", "second": "B", "second_percent": 24, "third": "Ca", "third_percent": 12, "fourth": null, "fourth_percent": 0, "nitrogen": 33}, "nominal_atomic_percent": {"B": 9.56, "Ca": 4.78, "N": 19.86, "O": 40.31, "Si": 25.49}, "method": "The learned potential PET-MAD-S 1.6 cooled 6 melts of about 101 atoms (starting temperature 4000 to 4400 K) at 110 to 120 K/ps, with its pressure corrected to DFT's, to 45% of their starting temperature, and then to 300 K in a few ps. r²SCAN+rVV10 then relaxed each glass's atoms and volume at 0 K. Springs kept the hot anions from pairing. So fast a quench leaves more disorder than a real glass has, and the composition may really crystallise or unmix. VASP then calculated the cells in r²SCAN+rVV10 at one k-point, without spin. A cell counts as relaxed if no force is over 0.15 eV/Å. A learned potential proposes how the ions follow a strain or a field, and directions in which it slides are pinned. That can leave one cell's modulus a fifth too high. The moduli are Voigt's averages, an upper bound. Neighbours are counted within 1.32 times the cation's usual distance to its three nearest anions, and their means are over the cations. The mean bond length averages each kind of bond's median. The formation energy is from the elements' crystals and molecules, whose runs had their own cutoff and k-meshes, with no correction. The electrons' responses are plain r²SCAN's. The spectrum is of independent electrons on a finer mesh, with the empty bands raised by HSE06's shift. Tauc's line is fitted where α is 30,000 to 200,000 per cm, and no gap is given where it ends well below the cells' lowest transitions. The index is at 633 nm, from ε∞ in a finite field, with that spectrum's dispersion.", "check_against_measurements": {"summary": "Against measurements on dense films and bulk glasses of oxides and oxynitrides, this method's mean error, and its root-mean-square error in a change, were: density 1% low and 5% (45 cases); Young's modulus 18% low and 21% (29 cases); index 1% high and 3% (34 cases); dielectric constant κ 3% low and 37% (76 cases); Tauc gap 13% low and 23% (31 cases, and 1 with no value). Over amorphous materials of all sorts, they were 1% high and 2% for 50 bond lengths, and 1% high and 13% for 53 coordination numbers. No formation energy or thermal conductivity was compared.", "properties": {"density": {"bar": "met", "least_change_taken_as_resolved": "12%"}, "Young's modulus": {"bar": "missed, with an error in a change of 21% (23% among films), against a bar of 11% and 64% for predicting no change", "least_change_taken_as_resolved": "26%"}, "refractive index": {"bar": "missed, with an error in a change of 4.1% among films, against a bar of 3.5% and 19% for predicting no change", "least_change_taken_as_resolved": "7%"}, "dielectric constant κ": {"bar": "missed, with an error in a change of 37% (45% among films), against a bar of 15% and 90% for predicting no change", "least_change_taken_as_resolved": "57%"}, "Tauc gap": {"bar": "missed, with an error in a change of 23%, against a bar of 9% and 39% for predicting no change", "least_change_taken_as_resolved": "26%"}, "mean bond length": {"bar": "missed, with an error in a change of 2.7% among films, against a bar of 2% and 22% for predicting no change", "least_change_taken_as_resolved": "4%"}, "mean coordination number": {"bar": "missed, with an error in a change of 13% (15% among films), against a bar of 10% and 69% for predicting no change", "least_change_taken_as_resolved": "17%"}}}, "caution": "Some of these results are doubtful; see the notes after them.", "density_g_per_cm3": {"mean": 2.463, "standard_error": 0.041, "cells": 6}, "youngs_modulus_gpa": {"mean": 87.929, "standard_error": 5.686, "cells": 6}, "refractive_index": {"mean": 1.658, "standard_error": 0.015, "cells": 4}, "static_dielectric_constant": {"mean": 6.196, "standard_error": 0.199, "cells": 4}, "tauc_gap_ev": {"mean": 5.32, "standard_error": 0.223, "cells": 4}, "mean_coordination": {"mean": 3.996, "standard_error": 0.028, "cells": 6}, "mean_bond_length_angstrom": {"mean": 1.777, "standard_error": 0.009, "cells": 6}, "formation_energy_ev_per_atom": {"mean": -2.236, "standard_error": 0.008, "cells": 6}, "reuss_lower_bound_on_youngs_modulus_gpa": 70.267, "neighbours": {"B": {"N": {"number": 1.483, "median_distance_angstrom": 1.445}, "O": {"number": 1.379, "median_distance_angstrom": 1.38}}, "Ca": {"N": {"number": 2.138, "median_distance_angstrom": 2.548}, "O": {"number": 4.069, "median_distance_angstrom": 2.462}}, "N": {"B": {"number": 0.717, "median_distance_angstrom": 1.445}, "Ca": {"number": 0.517, "median_distance_angstrom": 2.548}, "Si": {"number": 1.883, "median_distance_angstrom": 1.715}}, "O": {"B": {"number": 0.328, "median_distance_angstrom": 1.38}, "Ca": {"number": 0.484, "median_distance_angstrom": 2.462}, "Si": {"number": 1.602, "median_distance_angstrom": 1.637}}, "Si": {"N": {"number": 1.468, "median_distance_angstrom": 1.715}, "O": {"number": 2.539, "median_distance_angstrom": 1.637}}}, "spectrum": {"note": "Near and below the gap it includes the defect states that so fast a quench leaves.", "photon_energy_ev": [4.3, 4.8, 5.3, 5.8, 6.3, 6.8, 7.3, 7.8, 8.3], "epsilon_2": [0.0, 0.001, 0.02, 0.116, 0.27, 0.453, 0.835, 1.165, 1.584]}, "notes_on_the_results": {"known_limit": "Over the 6 cells of amorphous Si₆₄B₂₄Ca₁₂ oxynitride with 33% N, 12 of the 58 B atoms have only two neighbours. The learned potential's fast quench often leaves such atoms, so boron's coordination here, and the properties that depend on it, needn't be a real glass's.", "remarks": ["HSE06's highest filled and lowest empty levels at Γ, which may be a defect's, lie 4.73, 4.51, 5.25, 5.06 eV apart in the cells. It puts the six levels on each side of the gap 0.97 eV further apart, on average, than r²SCAN does.", "Tauc's line is fitted to the cells' mean r²SCAN spectrum of independent electrons, raised by that much, where α is 30,000 to 200,000 cm⁻¹. α first reaches 10,000 cm⁻¹ at 5.70 eV and 100,000 cm⁻¹ at 6.95 eV.", "The cells' own indices are 1.645, 1.646, 1.703, 1.639, and those cells' mean density is 2.459 g/cm³."]}, "run_times": ["melt and quench on the learned potential PET-MAD-S 1.6 (with VASP's single points, to correct its pressure), 6 runs (98 to 103 atoms): 3,402 to 5,025 s each on 4 vCPUs (Intel Xeon).", "r²SCAN+rVV10 relaxation in VASP, 6 runs (98 to 103 atoms): 235 to 586 s each on 16 vCPUs (AMD EPYC, Intel Xeon).", "r²SCAN response to a field in VASP, 4 runs (98 to 101 atoms): 645 to 1,415 s each on 16 vCPUs (AMD EPYC, Intel Xeon).", "r²SCAN response to a field in VASP (again, by damped steps, as the Born charges had missed their sum rule) (100 atoms): 1,107 s on 16 vCPUs (AMD EPYC).", "r²SCAN+rVV10 force constants in VASP, 4 runs (98 to 101 atoms): 342 to 637 s each on 16 vCPUs (AMD EPYC, Intel Xeon).", "r²SCAN+rVV10 elastic constants in VASP, 6 runs (98 to 103 atoms): 366 to 1,082 s each on 16 vCPUs (AMD EPYC, Intel Xeon).", "HSE06 levels in VASP, 4 runs (98 to 101 atoms): 55 to 154 s each on 16 vCPUs (AMD EPYC).", "r²SCAN optical spectrum in VASP, 4 runs (98 to 101 atoms): 288 to 337 s each on 16 vCPUs (AMD EPYC, Intel Xeon)."]}